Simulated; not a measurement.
{"material": "amorphous Ge₃₅S₃₅Te₃₀", "family": "infrared chalcogenide glasses", "design": {"base": "S", "second": "Ge", "second_percent": 35, "third": "Te", "third_percent": 30, "fourth": null, "fourth_percent": 0}, "nominal_atomic_percent": {"Ge": 35.0, "S": 35.0, "Te": 30.0}, "method": "One cell of this glass, which learned potentials quenched from the melt and DFT then relaxed. One cell's values scatter about the glass's. The melts were cooled under a load, which was chosen to bring six trial glasses near their measured densities. So fast a quench leaves more disorder than a real glass has, and the composition may really crystallise or unmix. VASP then calculated the cells in r²SCAN+rVV10 at one k-point, without spin. A cell counts as relaxed if no force is over 0.15 eV/Å. A learned potential proposes how the ions follow a strain or a field, and directions in which it slides are pinned. That can leave one cell's modulus a fifth too high. The moduli are Voigt's averages, an upper bound. Neighbours are counted within 0.4 Å of the sum of their covalent radii but not across four-membered rings, and their means are over the atoms. The mean bond length averages each kind of bond's median. The formation energy is from the elements' crystals and molecules, whose runs had their own cutoff and k-meshes, with no correction. The electrons' responses are plain r²SCAN's. The spectrum is of independent electrons on a finer mesh, with the empty bands raised by HSE06's shift. Tauc's line is fitted where α is 100,000 to 400,000 per cm. The index is at 1550 nm, from that spectrum alone. The index leaves out the defects' absorption, below the Tauc gap or under 0.25 eV in r²SCAN. A nearly gapless cell's index can be a fifth from the others'.", "check_against_measurements": {"summary": "Against measurements on chalcogenide films and glasses, this method's mean error, and its root-mean-square error in a change, were: density 3% low and 4% (32 cases, and 1 with no value); Young's modulus 14% low and 20% (32 cases); index 7% high and 11% (18 cases); dielectric constant κ 4% high and 24% (8 cases, and 2 with no value); Tauc gap 22% low and 29% (27 cases). Over amorphous materials of all sorts, they were 1% high and 2% for 50 bond lengths, and 1% high and 13% for 53 coordination numbers. Between like materials the Tauc gap did no better than predicting no change. There were too few cases to judge dielectric constant κ. No formation energy or thermal conductivity was compared.", "properties": {"density": {"bar": "met", "least_change_taken_as_resolved": "10%"}, "Young's modulus": {"bar": "missed, with an error in a change of 20%, against a bar of 13% and 44% for predicting no change", "least_change_taken_as_resolved": "22%"}, "refractive index": {"bar": "missed, with an error in a change of 11%, against a bar of 3.5% and 22% for predicting no change", "least_change_taken_as_resolved": "13%"}, "mean bond length": {"bar": "missed, with an error in a change of 2.7% among films, against a bar of 2% and 22% for predicting no change", "least_change_taken_as_resolved": "4%"}, "mean coordination number": {"bar": "missed, with an error in a change of 13% (15% among films), against a bar of 10% and 69% for predicting no change", "least_change_taken_as_resolved": "17%"}}, "failed": {"Tauc gap, between like materials": "an error in a change of 29%, against a bar of 9% and 24% for predicting no change"}}, "atoms_in_the_cell": {"Ge": 35, "S": 35, "Te": 30}, "density_g_per_cm3": 4.162, "youngs_modulus_gpa": 17.689, "mean_coordination": 2.7, "mean_bond_length_angstrom": 2.44, "formation_energy_ev_per_atom": -0.107, "bulk_modulus_gpa": 12.176, "shear_modulus_gpa": 7.031, "failures": [], "structure_from_the_learned_potential": {"cubic_cell_side_angstrom": 14.31, "positions_angstrom": {"Ge": [[1.461, 11.767, 4.872], [10.636, 4.994, 2.249], [0.942, 3.343, 2.492], [9.096, 6.386, 0.946], [10.307, 8.316, 0.058], [10.101, 4.493, 9.345], [3.175, 10.271, 7.957], [13.28, 6.084, 9.933], [11.276, 0.244, 11.742], [7.585, 6.367, 11.473], [8.188, 1.024, 6.14], [10.512, 11.98, 14.015], [12.612, 10.647, 13.204], [8.634, 6.843, 5.058], [4.14, 7.953, 12.099], [11.193, 2.857, 5.092], [4.599, 13.004, 5.263], [5.852, 9.186, 5.772], [2.959, 5.43, 0.687], [1.427, 4.537, 11.556], [10.328, 7.722, 8.139], [11.988, 5.104, 6.584], [2.084, 0.868, 7.574], [11.057, 12.345, 8.511], [6.099, 14.215, 3.588], [14.21, 0.798, 4.42], [14.082, 12.483, 10.201], [13.678, 2.595, 12.651], [8.282, 10.784, 14.296], [8.884, 10.451, 6.59], [5.419, 1.591, 7.204], [0.608, 5.791, 3.052], [2.315, 8.426, 5.208], [4.925, 12.151, 0.055], [13.059, 2.579, 1.654]], "S": [[1.144, 2.296, 11.288], [10.302, 1.441, 6.689], [11.417, 3.664, 0.632], [1.26, 6.836, 1.168], [12.208, 1.197, 3.31], [9.674, 5.362, 7.268], [1.564, 1.22, 3.024], [6.636, 7.187, 6.228], [6.892, 2.869, 6.12], [2.189, 3.337, 0.658], [11.614, 2.451, 11.786], [4.835, 8.284, 0.001], [2.041, 11.981, 7.039], [8.29, 14.282, 4.191], [1.283, 5.713, 9.716], [10.222, 12.245, 6.431], [0.704, 9.707, 4.352], [13.839, 12.928, 4.801], [4.182, 9.257, 4.277], [6.201, 8.078, 11.052], [13.276, 13.604, 11.961], [13.948, 4.812, 12.897], [1.81, 6.271, 4.906], [2.356, 8.286, 7.433], [12.426, 8.413, 13.782], [13.156, 13.032, 8.251], [8.976, 9.11, 12.803], [2.97, 12.635, 3.555], [6.839, 14.184, 7.578], [5.353, 10.301, 7.638], [10.081, 8.702, 5.844], [7.343, 10.681, 4.98], [3.765, 0.889, 5.788], [10.285, 14.199, 13.703], [13.785, 1.18, 0.061]], "Te": [[9.574, 13.985, 9.905], [11.841, 12.041, 1.996], [2.24, 13.253, 10.385], [8.23, 2.824, 9.935], [0.275, 2.526, 6.267], [7.056, 0.527, 12.912], [12.422, 6.605, 3.382], [7.4, 5.09, 13.757], [4.459, 1.164, 12.338], [5.682, 2.072, 2.185], [12.481, 3.612, 8.825], [13.846, 10.005, 10.976], [3.236, 14.1, 0.105], [4.842, 5.863, 2.421], [9.953, 9.67, 2.347], [6.616, 12.162, 12.271], [14.259, 11.516, 0.757], [10.214, 6.47, 11.069], [6.492, 4.922, 9.653], [3.777, 2.661, 8.832], [6.573, 12.147, 2.037], [4.213, 3.676, 3.896], [7.68, 7.868, 2.548], [13.021, 7.472, 7.611], [3.202, 10.697, 10.517], [3.845, 5.16, 12.532], [9.053, 3.596, 3.689], [10.756, 10.141, 9.849], [8.076, 10.186, 9.039], [3.293, 10.135, 0.244]]}}, "structure_relaxed_by_dft": {"cubic_cell_side_angstrom": 14.405, "positions_angstrom": {"Ge": [[1.459, 11.794, 4.917], [10.755, 5.066, 2.276], [1.227, 3.32, 2.676], [9.193, 6.477, 0.977], [10.368, 8.456, 0.1], [10.248, 4.431, 9.309], [3.14, 10.284, 8.015], [13.378, 6.087, 9.888], [11.404, 0.316, 11.841], [7.748, 6.37, 11.544], [8.089, 1.016, 6.21], [10.557, 12.114, 14.087], [12.678, 10.803, 13.316], [8.734, 6.931, 5.04], [4.319, 8.058, 12.198], [11.199, 2.783, 5.17], [4.553, 12.998, 5.415], [5.899, 9.22, 5.891], [2.989, 5.466, 0.697], [1.423, 4.666, 11.649], [10.471, 7.694, 8.15], [12.229, 5.059, 6.484], [1.957, 1.022, 7.605], [11.113, 12.389, 8.6], [5.965, 14.257, 3.702], [14.332, 0.745, 4.32], [14.154, 12.612, 10.238], [13.772, 2.715, 12.749], [8.292, 10.878, 14.36], [8.936, 10.507, 6.667], [5.328, 1.612, 7.276], [0.618, 5.818, 2.98], [2.336, 8.466, 5.224], [4.886, 12.167, 0.115], [13.301, 2.696, 1.763]], "S": [[1.146, 2.427, 11.372], [10.202, 1.427, 6.751], [11.627, 3.76, 0.695], [1.367, 6.96, 1.154], [12.321, 1.192, 3.299], [9.879, 5.337, 7.237], [1.567, 1.008, 2.862], [6.768, 7.235, 6.288], [6.798, 2.879, 6.162], [2.203, 3.396, 0.641], [11.711, 2.537, 11.853], [5.051, 8.338, 0.001], [2.005, 12.004, 7.101], [8.182, 14.402, 4.246], [1.315, 5.862, 9.814], [10.245, 12.334, 6.522], [0.711, 9.742, 4.373], [13.951, 12.998, 4.854], [4.238, 9.31, 4.364], [6.332, 8.067, 11.074], [13.442, 13.834, 11.977], [14.053, 4.929, 13.013], [1.777, 6.332, 4.879], [2.332, 8.296, 7.454], [12.507, 8.588, 13.953], [13.217, 13.068, 8.27], [9.016, 9.18, 12.907], [3.003, 12.65, 3.635], [6.75, 14.311, 7.699], [5.354, 10.23, 7.816], [10.158, 8.759, 5.908], [7.363, 10.749, 5.082], [3.691, 0.832, 5.894], [10.469, 14.366, 13.836], [13.948, 1.323, 0.064]], "Te": [[9.677, 14.014, 10.067], [11.909, 12.069, 2.011], [2.246, 13.329, 10.316], [8.32, 2.804, 9.964], [0.397, 2.699, 5.974], [7.03, 0.437, 12.971], [12.533, 6.683, 3.388], [7.487, 5.203, 13.878], [4.468, 1.086, 12.348], [5.427, 2.019, 2.32], [12.647, 3.567, 8.77], [13.889, 10.147, 11.056], [3.175, 14.107, 14.405], [4.886, 5.807, 2.45], [10.005, 9.786, 2.392], [6.553, 12.166, 12.38], [14.347, 11.777, 0.722], [10.388, 6.389, 11.129], [6.625, 4.935, 9.722], [3.671, 2.769, 8.844], [6.657, 12.351, 2.014], [3.965, 3.686, 3.96], [7.706, 7.951, 2.578], [13.163, 7.525, 7.618], [3.072, 10.721, 10.585], [3.861, 5.263, 12.631], [9.174, 3.551, 3.63], [10.852, 10.153, 9.918], [8.153, 10.253, 9.101], [3.383, 10.036, 0.445]]}}, "run_times": ["melt and quench on a learned NEP in LAMMPS, and an anneal on PET-MAD-S 1.6, 6 runs (100 atoms): 743 to 1,045 s each on 4 vCPUs (Intel Xeon).", "r²SCAN+rVV10 relaxation in VASP, 6 runs (100 atoms): 525 to 1,382 s each on 16 vCPUs (AMD EPYC, Intel Xeon).", "r²SCAN response to a field in VASP, 4 runs (100 atoms): 1,699 to 3,325 s each on 16 vCPUs (AMD EPYC).", "r²SCAN+rVV10 force constants in VASP, 4 runs (100 atoms): 584 to 749 s each on 16 vCPUs (AMD EPYC).", "r²SCAN+rVV10 elastic constants in VASP, 6 runs (100 atoms): 790 to 1,566 s each on 16 vCPUs (AMD EPYC, Intel Xeon).", "HSE06 levels in VASP, 4 runs (100 atoms): 158 to 250 s each on 16 vCPUs (AMD EPYC, Intel Xeon).", "r²SCAN optical spectrum in VASP, 4 runs (100 atoms): 398 to 997 s each on 16 vCPUs (AMD EPYC, Intel Xeon)."]}